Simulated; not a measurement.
{"formula": "C10H20Cl2N2O2Si2", "space_group": "P2_1/c", "property": "orbital make-up of the electronic states", "method": {"name": "r²SCAN+rVV10, with Löwdin's projections of the states", "program": "our DFT code", "known_error": "In our tests on 61 crystals, our DFT code and VASP agreed within 0.05 eV on a centre and 1 point on a share nine times in ten, but another choice of orbitals often changes a share by 10 to 60% of itself, and typically moves a centre by 0.1 eV, or by 0.3 for an early metal's d and 0.7 for a metal's p."}, "notes": ["Our DFT code projects the states on free atoms' orbitals, made orthogonal by Löwdin's method, and our own script averages over energy, so counts and shares are approximate.", "A shell's centre is the mean energy of the middle 80% of its filled states, over all its element's atoms, and its marks are the means around their 10% and 90% points. Its count includes its share of the bonds, so a formally empty shell has one too.", "Energies are from the valence-band top, and states are counted down to −12 eV. A shell may have gaps between its marks, so its centre is a mean and needn't be a level. Weight in a distant band can pull a mark far out, and the centre too.", "The shares of the highest filled and the lowest empty state are means over any states that are degenerate with them. Those within 0.3 eV can differ, since a flatter band nearby can outweigh that state.", "The rest of the states lies in shells that aren't named, such as most elements' outer s, or in no orbital, as between the atoms.", "The remaining notes are on the crystal's structure and ground state.", "In a crystal of molecules, the gap in r²SCAN+rVV10 was typically 35 to 45% narrower than by G₀W₀ in our tests."], "caution": "Some of these results are doubtful; see the notes after them.", "structure": {"cell": {"a": 7.044, "b": 9.097, "c": 11.717, "beta": 102.63}, "sites": [["N", "4e", 0.007, 0.1436, 0.0406], ["H", "4e", -0.0089, 0.129, 0.5173], ["H", "4e", 0.0995, 0.695, 0.8631], ["H", "4e", 0.2028, 0.6672, 0.6146], ["H", "4e", 0.1981, 0.2118, 0.3705], ["H", "4e", 0.2908, 0.603, 0.4937], ["H", "4e", 0.3562, 0.1343, 0.9045], ["H", "4e", 0.4448, 0.1948, 0.3646], ["H", "4e", 0.4163, 0.0559, 0.5468], ["H", "4e", 0.4452, 0.7112, 0.8927], ["H", "4e", 0.4336, 0.5444, 0.8119], ["Si", "4e", 0.2648, 0.1771, 0.6907], ["C", "4e", 0.0169, 0.2082, 0.5893], ["C", "4e", 0.1604, 0.06, 0.0788], ["C", "4e", 0.1692, 0.5947, 0.538], ["C", "4e", 0.3209, 0.2301, 0.8481], ["C", "4e", 0.4714, 0.1173, 0.6271], ["O", "4e", 0.3051, 0.1118, 0.1498], ["Cl", "4e", 0.1655, 0.5582, 0.2219]], "relaxed_in": "r²SCAN+rVV10", "starting_structure": "a measured one from the Crystallography Open Database"}, "values": {"filled_shells": {"N 2p": {"electrons_per_atom": 3.1, "centre_eV": -4.78, "lower_mark_eV": -9.6, "upper_mark_eV": -0.4}, "H 1s": {"electrons_per_atom": 0.7, "centre_eV": -5.08, "lower_mark_eV": -11.3, "upper_mark_eV": -1.8}, "Si 3p": {"electrons_per_atom": 1.7, "centre_eV": -3.85, "lower_mark_eV": -11.2, "upper_mark_eV": -1.1}, "C 2p": {"electrons_per_atom": 3.0, "centre_eV": -3.94, "lower_mark_eV": -7.4, "upper_mark_eV": -1.1}, "O 2p": {"electrons_per_atom": 4.6, "centre_eV": -3.62, "lower_mark_eV": -7.7, "upper_mark_eV": -0.6}, "Cl 3p": {"electrons_per_atom": 5.6, "centre_eV": -0.75, "lower_mark_eV": -2.9, "upper_mark_eV": -0.2}}, "shares_within_0.3_eV_of_the_valence_band_top_percent": {"Cl 3p": 49, "C 2p": 18, "N 2p": 13, "O 2p": 10, "H 1s": 6, "Si 3p": 2, "the rest": 3}, "shares_within_0.3_eV_of_the_conduction_band_bottom_percent": {"C 2p": 51, "N 2p": 19, "O 2p": 16, "H 1s": 7, "the rest": 6}, "shares_of_the_highest_filled_state_percent": {"Cl 3p": 35, "C 2p": 25, "N 2p": 19, "H 1s": 8, "O 2p": 7, "Si 3p": 3, "the rest": 3}, "shares_of_the_lowest_empty_state_percent": {"C 2p": 51, "N 2p": 19, "O 2p": 17, "H 1s": 7, "the rest": 7}}, "ground_state": {"method": "r²SCAN+rVV10", "program": "our DFT code", "energy_above_hull_meV_per_atom": 230, "magnetic_order": "none"}, "notes_on_the_results": {"notes": ["What a shell has below the lowest energy that is counted, as in the 2s bands of N, O and F, is left out, so its count can be short. That limit may run through a band here, so the marks and centres of H 1s and Si 3p may depend on it."]}, "run_times": {"this_property": ["Our DFT code, r²SCAN+rVV10 single point with density of states (76 atoms, 36 k-points, 240-point k-mesh for the density of states): 3.0 min on 16 vCPUs (Intel Xeon)."]}}